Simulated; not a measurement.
{"formula": "Zr2Co", "space_group": "I4/mcm", "property": "relaxed structure and formation energy", "method": {"name": "r²SCAN", "program": "dft", "known_error": "On magnetic metals in our tests, it missed measured formation enthalpies by 0.08 eV per atom and volumes by 2% on average."}, "notes": ["A learned potential took the relaxation's first steps, and DFT finished it. No distortion of lower symmetry was looked for, except any that an order of spins or orbitals brings, so the crystal may be unstable against one.", "The hull is built from a list of measured and predicted phases of these elements, in the same method. Most of those were relaxed by a learned potential and then loosely by DFT, which in a few left the potential's cell as it was.", "In our tests the cohesive energies of 22 transition metals missed by 0.4 eV per atom on average, and a compound carries its elements' errors in proportion.", "The states at the Fermi level are averaged over about 0.1 eV.", "The formation energy is relative to ω-Zr (lower in r²SCAN than its usual form) and ferromagnetic fcc Co (lower in r²SCAN than its usual form).", "r²SCAN puts the magnetic metals Cr, Fe and Co too low in energy beside many of their compounds, so one that has been made can seem unstable, most of all where that element is among its competing phases. In our tests, the formation energies of CoSb, Co₂P, Zr₂Co, HfCo₂, FeGe, FeSi and Cr₃Si lay about 0.1 to 0.2 eV per atom above measured ones, but those of Pt's alloys with Cr or Fe (CrPt₃, FePt, FePt₃ and Fe₃Pt) lay about as far below.", "r²SCAN can give a metal moments that are too large, or that the real one lacks, and can choose the wrong order."], "caution": "Some of these results are doubtful; see the notes after them.", "values": {"formation_energy_eV_per_atom": -0.166, "energy_above_hull_meV_per_atom": 46, "cohesive_energy_eV_per_atom": 5.54, "band_gap_eV": 0.0, "states_at_fermi_level_per_eV_per_atom": 0.85, "unenhanced_sommerfeld_coefficient_mJ_per_K2_per_mol_of_atoms": 1.99, "density_g_per_cm3": 7.18, "volume_Å3_per_atom": 18.62, "magnetic_order": "antiferromagnetic", "kind_of_order_is_decided_in_this_method": true, "net_moment_μB_per_formula_unit": 0.0, "dimensions_of_bonding": 3, "is_polar": false, "nearest_neighbours_Å": {"Zr–Co": 2.72}, "neighbours": {"Zr": "4 Co at 2.72 Å and 11 Zr at 3.10 to 3.57 Å", "Co": "8 Zr at 2.72 Å and 2 Co at 2.80 Å"}, "lowest_mixture_of_other_formulas": [{"formula": "ZrCo", "space_group": "Pm-3m", "share_of_atoms": 0.667, "formation_energy_eV_per_atom": -0.318, "structure_is_from": "the Materials Project"}, {"formula": "Zr", "share_of_atoms": 0.333}], "energy_above_that_mixture_meV_per_atom": 46}, "measured": ["Measured at an unlisted temperature: a = 6.364 Å and c = 5.518 Å (Havinga et al., Journal of the Less-Common Metals 27, 169, 1972; COD 1524514). The relaxed volume is the same. In the measured cell, the relaxed fractional coordinates put every atom within 0.05 Å of its measured place.", "The measured enthalpy of formation is −0.274 eV per atom, by direct synthesis calorimetry, taken here to be of the form with space group I4/mcm (Guo and Kleppa, Journal of Alloys and Compounds, 1998).", "The measured linear thermal expansion is 10.3 × 10⁻⁶/K, a third of the volume's coefficient, from 303 K upwards, by x-ray diffraction, on a polycrystal (Watanabe et al., Scientific Reports, 2023).", "The measured linear thermal expansion is −20 × 10⁻⁶/K, along c, from 303 K upwards, by x-ray diffraction, on a polycrystal (Watanabe et al., Scientific Reports, 2023).", "The measured linear thermal expansion is 25.6 × 10⁻⁶/K, in the basal plane, from 303 K upwards, by x-ray diffraction, on a polycrystal (Watanabe et al., Scientific Reports, 2023).", "The measured electron–phonon coupling is 0.7, by McMillan's formula from the critical temperature, from the heat capacity, on an arc-melted polycrystal (Watanabe et al., arXiv:2606.28726, 2026).", "The measured superconducting critical temperature is 5.7 K, by magnetic susceptibility, on a polycrystal (Watanabe et al., arXiv:2310.14254, 2023).", "The measured Sommerfeld coefficient is 28 mJ/K² per mole of formula units, at a low temperature, by calorimetry (Fisk et al., Solid State Communications, 1974).", "A measured enthalpy of formation is usually for about 298 K, and from the elements in their standard states. It includes zero-point motion and the heat that the compound and its elements take up from 0 K, which a calculated formation energy leaves out.", "Measured: Sommerfeld coefficient 9.33 mJ/(K² mol of atoms) (at a low temperature, by calorimetry).", "Measured: formation enthalpy -79.19 kJ/mol (298 K, direct synthesis calorimetry).", "Measured: formation enthalpy -79.19 kJ/mol, or -0.2736 eV/atom (298 K, direct synthesis calorimetry).", "Measured: formation enthalpy -79.3 kJ/mol (by direct synthesis calorimetry).", "Measured: volume 18.62 Å³/atom (diffraction)."], "structure": {"cell": {"a": 6.318, "c": 5.598}, "sites": [["Zr", "8h", 0.1752, 0.6752, 0], ["Co", "4a", 0, 0, 0.25]], "relaxed_in": "r²SCAN", "before_relaxation": {"source": "a measured one from the Crystallography Open Database", "space_group": "I4/mcm", "cell": {"a": 6.364, "c": 5.518}, "sites": [["Zr", "8h", 0.1704, 0.6704, 0], ["Co", "4a", 0, 0, 0.25]]}}, "notes_on_the_results": {"notes": ["Learned potentials relaxed some other structures of this formula and put them higher, and DFT didn't calculate them, so one may still be lower. The nearest is in space group Fd-3m, and is estimated to lie about 45 meV per atom higher.", "The relaxed crystal is itself among the listed phases, one from the Materials Project, and the Materials Project or the COD lists a sample in its space group.", "In its magnetic order, a distortion strains the crystal by up to 0.2%, which is averaged out in the structure that is given."]}, "run_times": {"relaxation_and_ground_state": ["r²SCAN single point, 7 runs: from 6 s (6 atoms, 8×8×8 k-mesh, light settings) to 58 s (12 atoms, 256 k-points, spin-polarised, light settings) on 4 vCPUs (AMD EPYC), summing to 4.2 min.", "r²SCAN single point, 7 runs (spin-polarised): from 12 s (12 atoms, 256 k-points, light settings) to 59 s (24 atoms, 128 k-points, light settings) on 16 vCPUs (AMD EPYC), summing to 3.5 min.", "r²SCAN relaxation, 2 runs (spin-polarised): 27 s (6 atoms, 7×7×7 k-mesh, 5 steps) and 74 s (12 atoms, 180 k-points, 8 steps) on 16 vCPUs (AMD EPYC).", "r²SCAN single point with band energies (12 atoms, 384 k-points, bands at 193 k-points, spin-polarised): 43 s on 16 vCPUs (AMD EPYC).", "Together these used 1.9 vCPU-hours."]}}